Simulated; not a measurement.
{"formula": "SrMgF4", "space_group": "Cmcm", "property": "orbital make-up of the electronic states", "method": {"name": "r²SCAN, with Löwdin's projections of the states", "program": "our DFT code", "known_error": "In our tests on 61 crystals, our DFT code and VASP agreed within 0.05 eV on a centre and 1 point on a share nine times in ten, but another choice of orbitals often changes a share by 10 to 60% of itself, and typically moves a centre by 0.1 eV, or by 0.3 for an early metal's d and 0.7 for a metal's p."}, "notes": ["Our DFT code projects the states on free atoms' orbitals, made orthogonal by Löwdin's method, and our own script averages over energy, so counts and shares are approximate.", "A shell's centre is the mean energy of the middle 80% of its filled states, over all its element's atoms, and its marks are the means around their 10% and 90% points. Its count includes its share of the bonds, so a formally empty shell has one too.", "What a shell has below the lowest energy that is counted, as in the 2s bands of N, O and F, is left out, so its count can be short.", "Energies are from the valence-band top, and states are counted down to −12 eV. A shell may have gaps between its marks, so its centre is a mean and needn't be a level. Weight in a distant band can pull a mark far out, and the centre too.", "The shares of the highest filled and the lowest empty state are means over any states that are degenerate with them. Those within 0.3 eV can differ, since a flatter band nearby can outweigh that state.", "The empty d shell of Sr is projected on for the shares, and not for the counts.", "The d shell of Sr is wide enough to take in part of the neighbours' states, so its weight in the filled states can be too high.", "The remaining notes are on the crystal's structure and ground state.", "A real form can lie above another if it is made at high pressure or temperature. DFT can also misrank two forms, as r²SCAN puts rutile above anatase, and hcp Co above bcc.", "The gap of a halide in r²SCAN is typically 25 to 35% too narrow, by our tests."], "caution": "Some of these results are doubtful; see the notes after them.", "values": {"filled_shells": {"F 2p": {"electrons_per_atom": 5.8, "centre_eV": -1.32, "lower_mark_eV": -2.5, "upper_mark_eV": -0.3}}, "shares_within_0.3_eV_of_the_valence_band_top_percent": {"F 2p": 99}, "shares_within_0.3_eV_of_the_conduction_band_bottom_percent": {"Sr 4d": 11, "F 2p": 2, "the rest": 87}, "shares_of_the_highest_filled_state_percent": {"F 2p": 99}, "shares_of_the_lowest_empty_state_percent": {"Sr 4d": 9, "F 2p": 1, "the rest": 90}}, "structure": {"cell": {"a": 4.031, "b": 14.581, "c": 5.511}, "sites": [["Sr", "4c", 0, 0.3358, 0.25], ["Mg", "4c", 0, 0.0904, 0.25], ["F", "4a", 0, 0, 0], ["F", "4c", 0, 0.6, 0.25], ["F", "8f", 0, 0.1873, 0.0014]], "relaxed_in": "r²SCAN", "starting_structure": "a calculated one from the Materials Project"}, "ground_state": {"method": "r²SCAN", "program": "our DFT code", "energy_above_hull_meV_per_atom": 54, "magnetic_order": "none"}, "notes_on_the_results": {"notes": ["The rest of the states lies in shells that aren't named, such as most elements' outer s, or in no orbital, as between the atoms. At the conduction-band bottom it is so large that the named shells are a poor description. Most metals' empty p shells aren't projected on, so their neighbours' counts and shares take in part of that weight.", "The remaining notes are on the crystal's structure and ground state.", "Another structure of this formula, a measured one (COD 2012071) in space group P2_1, lies 38 meV per atom below the crystal."]}, "run_times": {"this_property": ["Our DFT code, r²SCAN single point with density of states, 2 runs (12 atoms, 245 k-points, 1,960-point k-mesh for the density of states): 14 to 17 s each on 16 vCPUs (AMD EPYC).", "Of these, the runs added for the analysis of the shells (methods run: r²SCAN) used 4.5 vCPU-minutes.", "Of these, the runs added for the analysis of the band edges (methods run: r²SCAN) used 3.7 vCPU-minutes.", "A calculation may also rest on runs that weren't added for it."]}}